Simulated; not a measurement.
{"formula": "Cs4V2O7", "space_group": "C2/m", "property": "relaxed structure and formation energy", "method": {"name": "r²SCAN", "program": "dft", "known_error": "On oxides and halides in our tests, it missed measured formation enthalpies by 0.07 eV per atom and volumes by 1% on average. Its competing phases and elements may have used any of our builds. Put on one zero, their energies agreed within 0.13 meV per atom in nine of ten, but about one magnetic run in fifty ended in another state."}, "notes": ["A learned potential took the relaxation's first steps, and DFT finished it. No distortion of lower symmetry was looked for, except any that an order of spins or orbitals brings, so the crystal may be unstable against one.", "The hull is built from a list of measured and predicted phases of these elements, in the same method. Most of those were relaxed by a learned potential and then loosely by DFT, which in a few left the potential's cell as it was.", "In our tests the cohesive energies of 22 transition metals missed by 0.4 eV per atom on average, and a compound carries its elements' errors in proportion.", "A label such as Cs1 counts that element's sites, in the structure's order.", "The formation energy is relative to bcc Cs, bcc V and O₂ molecules.", "Our list of phases has no other structure of this formula, so none was compared.", "In a chromate or an alkali metal's vanadate, the gap in r²SCAN can be too wide, as four were by 15 to 23% in our tests."], "structure": {"cell": {"a": 11.072, "b": 6.737, "c": 7.838, "beta": 103.97}, "sites": [["Cs", "2a", 0, 0, 0], ["Cs", "2c", 0, 0, 0.5], ["Cs", "4i", 0.3266, 0, 0.2986], ["V", "4i", 0.3702, 0, 0.8056], ["O", "2b", 0, 0.5, 0], ["O", "4i", 0.232, 0, 0.8589], ["O", "8j", 0.1158, 0.2958, 0.3127]], "relaxed_in": "r²SCAN", "before_relaxation": {"source": "a calculated one, made by putting other elements into a structure from the Materials Project or the Crystallography Open Database and relaxing it with the learned potential PET-OMat", "space_group": "C2/m", "cell": {"a": 11.365, "b": 6.848, "c": 7.948, "beta": 102.76}, "sites": [["Cs", "2a", 0, 0, 0], ["Cs", "2c", 0, 0, 0.5], ["Cs", "4i", 0.3225, 0, 0.2995], ["V", "4i", 0.3728, 0, 0.8076], ["O", "2b", 0, 0.5, 0], ["O", "4i", 0.2351, 0, 0.8622], ["O", "8j", 0.1128, 0.2945, 0.3115]]}}, "values": {"formation_energy_eV_per_atom": -2.471, "energy_above_hull_meV_per_atom": 0, "cohesive_energy_eV_per_atom": 4.93, "band_gap_eV": 3.95, "gap_is_direct": true, "least_direct_gap_eV": 3.95, "density_g_per_cm3": 4.36, "volume_Å3_per_atom": 21.82, "magnetic_order": "none", "dimensions_of_bonding": 3, "is_polar": false, "nearest_neighbours_Å": {"V–O": 1.68, "Cs–O": 2.95}, "neighbours": {"Cs1": "8 O (2 at 3.03, 4 at 3.18 and 2 at 3.37 Å) [distorted CsO₈ hexagonal bipyramid]", "Cs2": "6 O (4 at 2.95 and 2 at 3.32 Å) [CsO₆ octahedron, uneven bonds, angles 85 to 95°]", "Cs3": "10 O at 3.09 to 3.59 Å", "V": "4 O (1 at 1.68, 2 at 1.69 and 1 at 1.82 Å) [VO₄ tetrahedron]", "O1": "2 V at 1.82 Å (180° apart) and 4 Cs at 3.37 Å", "O2 and O3": "1 V at 1.68 to 1.69 Å and 5 Cs at 2.95 to 3.59 Å"}, "shortest_distances_of_other_pairs_Å": {"Cs–V": 3.64, "V–V": 3.65, "Cs–Cs": 3.8}, "lowest_mixture_of_other_formulas": [{"formula": "Cs5V3O10", "space_group": "P4_12_12", "share_of_atoms": 0.692, "formation_energy_eV_per_atom": -2.503, "structure_is_by_analogy": true}, {"formula": "Cs3VO4", "space_group": "Pnma", "share_of_atoms": 0.308, "formation_energy_eV_per_atom": -2.356, "structure_is_by_analogy": true}], "energy_above_that_mixture_meV_per_atom": -14}, "notes_on_the_results": {"notes": ["Through its 4 O, V shares a corner with 1 V (V–O–V 180°). That count leaves out Cs.", "The relaxed crystal is itself among the listed phases, one built by analogy with a form of K₄V₂O₇.", "No moments survive from a start with parallel spins.", "The band gap is direct, at Γ."]}, "run_times": {"relaxation_and_ground_state": ["r²SCAN single point, 2 runs (13 atoms): 15 s (36 k-points, spin-polarised) and 23 s (144 k-points) on 4 vCPUs (Intel Xeon).", "r²SCAN relaxation (13 atoms, 36 k-points, 5 steps): 8 s on 16 vCPUs (Intel Xeon).", "r²SCAN single point with band energies (13 atoms, 36 k-points, bands at 77 k-points): 9 s on 16 vCPUs (Intel Xeon).", "r²SCAN single point with band energies (13 atoms, 36 k-points, bands at 10 k-points): 12 s on 4 vCPUs (Intel Xeon).", "Together these used 7.9 vCPU-minutes."]}}